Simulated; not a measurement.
{"formula": "Na2Tm2US6", "space_group": "C2/m", "property": "refractive index and optical absorption", "method": {"name": "r²SCAN by independent particles, moved to HSE06's gap, without excitons, local fields, phonons or spin–orbit coupling", "program": "our DFT code", "known_error": "We have no test on magnets or with 4f electrons held in the core, and in our tests on 54 other crystals with direct gaps over 1.2 eV, it missed the refractive index measured below the gap by 3% on average."}, "notes": ["Spin–orbit coupling, which is left out, splits a partly filled f shell, and may change the gap and this spectrum markedly.", "The onsets share the error of HSE06's gap. We have no test on such magnets, and in our tests on four magnetic dioxides of actinides HSE06 missed the measured gap by 0.3 eV on average.", "The remaining notes are on the crystal's structure and ground state.", "Tm is calculated as trivalent, with its 4f electrons held in the core, so their moment and levels are left out. Its PAW file is pslibrary's, regenerated with an added f projector that was set by agreement with VASP.", "A partly filled 5f shell has several states in r²SCAN, and a calculation can end in one that is up to 0.1 eV per atom above the lowest, with another gap and another ranking of the magnetic orders.", "The ground state's moments on uranium are the spins alone, without the orbital moments that spin–orbit coupling brings. The real moments on uranium, and their order, may be quite different, or they may vanish.", "r²SCAN puts the filled 5f levels of uranium too high and the empty ones too low, so the real gap may be much wider than r²SCAN's.", "r²SCAN can choose the wrong magnetic order, or give one to a crystal that really has none."], "caution": "The crystal's structure or ground state is in some doubt; see the notes after the results.", "values": {"refractive_index_at_long_wavelengths": 2.12, "electronic_permittivity": 4.48, "refractive_index_at_589_nm": 2.19, "refractive_index_at_589_nm_by_polarisation": {"perpendicular to the ab plane": 2.06, "at 15° from a": 2.25, "at 15° from b": 2.25}, "birefringence_at_long_wavelengths": 0.164, "birefringence_at_589_nm": 0.193, "abbe_number": 20, "onset_of_direct_absorption_at_1_per_μm_eV": 2.89, "onset_above_band_gap_eV": 0.09, "onset_of_direct_absorption_at_10_per_μm_eV": 4.57, "direct_absorption_at_589_nm_per_μm": 0, "efficiency_of_an_ideal_solar_cell_0.5_μm_thick_by_direct_absorption_percent": 3.2}, "structure": {"cell": {"a": 6.829, "b": 11.879, "c": 7.018, "beta": 108.89}, "sites": [["Na", "4g", 0, 0.1685, 0], ["Tm", "4h", 0, 0.3337, 0.5], ["U", "2c", 0, 0, 0.5], ["S", "4i", 0.2579, 0, 0.2797], ["S", "8j", 0.2383, 0.1695, 0.7205]], "relaxed_in": "r²SCAN", "starting_structure": "a calculated one from the Alexandria database"}, "ground_state": {"method": "r²SCAN", "program": "our DFT code", "energy_above_hull_meV_per_atom": 25, "magnetic_order_without_4f_moments": "antiferromagnetic", "kind_of_order_is_decided_in_this_method": false}, "notes_on_the_results": {"notes": ["Every transition is moved up by 1.89 eV, which makes the least direct gap 2.86 eV, as in HSE06. The band gap in HSE06 is 2.81 eV, and without phonons nothing is absorbed between the two.", "The transition across r²SCAN's least direct gap is forbidden or nearly so: its Kane energy 2|p|²/m is under 0.01 eV. The first transition at that point whose mean Kane energy is 1 eV or more lies 2.53 eV higher.", "Some polarisation reaches 1 per μm at 2.87 eV, and each has done so by 3.15 eV. But they don't all reach it at once until 3.62 eV.", "Up to 10 eV, the mean ε₂, smoothed, has peaks of 5.7 at 6.5 eV and 7.5 at 9.4 eV.", "Sunlight (AM1.5G) offers 3.1 mA/cm² above the band gap of 2.81 eV, of which a film 500 nm thick on a mirror, with no reflection at its front, absorbs 1.4. With only the radiative loss of a perfect absorber with that gap, a film's efficiency would be 3.2%. That is as uncertain as the absorption near the edge.", "The shift exceeds the gap that it corrects, so the strength of the absorption near the edge is uncertain. Where that absorption is strong, the index is uncertain too, even at long wavelengths. In a magnet one shift for all transitions is crude, and those within an ion's own shell, which colour many such crystals, are missing. Its magnetic order, with its orbitals, has less symmetry than the given structure, and so adds to any difference between polarisations. Domains, or warmth, would average that part out. With uranium, spin–orbit coupling could lower the edge by as much as 1.2 eV. If p, d or f levels of uranium form a band edge, spin–orbit coupling mixes them, which can brighten a weak or forbidden transition, though not one that parity forbids, and can shrink the spread between polarisations. The 4f electrons of Tm are held in the core, so every transition from or to them is missing, and the real crystal can absorb light below these onsets. r²SCAN misplaces the f levels of uranium, so the transitions from or to them are unreliable.", "The remaining notes are on the crystal's structure and ground state.", "The magnetic order is undecided, since the lowest states are too close to rank with confidence.", "The gap depends on the order: in r²SCAN and on the same k-points, another state, with a net moment of 2.0 μB per formula unit, has a gap that is 0.11 eV narrower.", "In its magnetic order, a distortion strains the crystal by up to 0.3%, which is averaged out in the structure that is given."]}, "run_times": {"this_property": ["Our DFT code, HSE06 single point with band energies, 2 runs (22 atoms, 18 k-points, bands at 3 k-points, spin-polarised): 15 min each on 32 vCPUs (AMD EPYC).", "Our DFT code, PBEsol+U single point, 2 runs (22 atoms, 6 k-points, spin-polarised): 13 to 72 s each on 4 vCPUs (AMD EPYC).", "Our DFT code, PBEsol+U single point (22 atoms, 6 k-points, spin-polarised): 1.7 min on 16 vCPUs (AMD EPYC).", "Our DFT code, PBEsol+U search for the lowest filling of the orbitals (22 atoms, 6 k-points, spin-polarised, light settings): 4.1 min on 4 vCPUs (AMD EPYC).", "Our DFT code, r²SCAN single point with independent-particle optics (22 atoms, 90 k-points, 143 empty bands, spin-polarised): 16 min on 32 vCPUs (AMD EPYC).", "Our DFT code, r²SCAN single point with independent-particle optics (22 atoms, 90 k-points, 1 k-point for the optics, 77 empty bands, spin-polarised): 5.0 min on 16 vCPUs (AMD EPYC).", "Together these used 26 vCPU-hours."]}}